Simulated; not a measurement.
{"material": "PdCu₃ on α-Ga₂O₃(0001)", "family": "contacts to zinc oxide and gallium oxide", "design": {"semiconductor": "alpha-Ga2O3", "face": "(0001)", "contact": "PdCu3"}, "name": "PdCu₃ on α-Ga₂O₃(0001)", "semiconductor": "alpha-Ga2O3", "semiconductor_face": "(0001)", "contact": "PdCu3", "contact_structure": "relaxed from COD 5910109", "contact_space_group": "Pm-3m", "spin": "none, so any magnetic order is left out", "terminating_element": null, "segregated_element": null, "method": "Periodic cells of alternating semiconductor and contact, each with two interfaces and its own orientation of the contact, which takes the strain. The learned potential PET-MAD chose each cell's endings and arrangement. Our DFT code then relaxed all but the semiconductor's middle in r²SCAN (PAW, 480 eV). A barrier joins r²SCAN's Fermi level to the bulk's HSE06 band edges through the electrostatic potential in that middle, with spin–orbit coupling in the valence edge. It and the interface energy are means of the cell's two interfaces. The interface energy is against the bulk semiconductor and the strained contact, whose strain energy is the learned potential's, at the chemical potentials given, which are in the middle of any range that is left free, and against the pure element for any added atoms. That with no reservoir has each cell at the potentials that favour it least, of those that the two crystals allow. A relaxation has settled once its forces are under 0.12 eV/Å and the next step promises under 0.03 eV, or once they are under 0.35 eV/Å and two steps have gained under 0.03 eV.", "check_against_measurements": {"summary": "This method failed its comparison with measurements on such contacts. Against published electron barriers of 28 contacts on ZnO and β-Ga₂O₃, it was 0.57 eV off (root mean square), and 0.28 eV too low on average. The difference between two contacts was 0.75 eV off, which is worse than the 0.25 eV of predicting none, as it makes barriers vary with the metal far more than measured ones do. Compounds and interface energies are unchecked. That comparison came before the search was made to favour stoichiometric faces, and a rerun of most of its cases was still worse than predicting none. The calculated gaps of ZnO and β-Ga₂O₃ are only 2.50 and 4.19 eV, against a measured 3.35 (as quoted in Allen's thesis, University of Canterbury, 2008) and 4.88 (as quoted by Mock et al., Physical Review B 96, 245205, 2017), so hole barriers are probably too low. So these values are this method's, and aren't known to be a real contact's.", "properties": {}}, "notes": ["every interface is clean and at 0 K; the search lets the outer 3 to 4 Å of each crystal mix, which for a reactive metal can take up most or all of the contact, as that may be only 11 Å thick", "the search is short and can miss the lowest arrangement, and the barriers have no image lowering or band bending", "the k-mesh is shifted to leave out the zone's centre, so states at a band's very edge aren't sampled; a negative barrier means that the Fermi level lies in the band, and its size is rough", "VASP supplied the band edges' small steps from the k-mesh to the true extrema, and the spin–orbit shift", "in choosing the cells, any more or less O than a stoichiometric face has was priced at whichever end of the semiconductor's range of chemical potentials favours it least"], "electron_barrier_eV": 1.75, "hole_barrier_eV": 2.87, "hse06_band_gap_eV": 4.62, "interface_energy_J_per_m2": 1.77, "interface_energy_with_no_reservoir_J_per_m2": 1.84, "values_are": "means over the cells", "cells_without_a_result": 0, "barrier_standard_error_eV": 0.16, "barrier_standard_error_is": "from these cells' scatter", "chemical_potentials_against_the_elements_eV": {"Ga": -2.59, "O": -1.72, "Pd": -0.2, "Cu": -0.07}, "cells": [{"contact_face": "(100)", "contact_strains_percent": [-0.3, -4.0], "area_angstrom2": 64.5, "formula": "Cu52Ga54O81Pd20", "electron_barrier_eV": 2.04, "hole_barrier_eV": 2.59, "interface_energy_J_per_m2": 1.85, "k_mesh": [6, 2, 1], "largest_force_eV_per_angstrom": 0.055, "relaxation_settled": true, "thickest_mixed_layer_angstrom": 0.0, "contact_atoms": 72, "contact_atoms_over_3.6_angstrom_from_the_semiconductors": 50, "structure_from_the_learned_potential": {"lattice_angstrom": [[4.984, 0.0, 0.0], [-2.492, 12.95, 0.0], [-2.484, 3.153, 34.521]], "species": ["Cu", "Cu", "Cu", "Cu", "Cu", "Cu", "Cu", "Cu", "Cu", "Cu", "Cu", "Pd", "Cu", "Cu", "Pd", "Cu", "Cu", "Pd", "Pd", "Pd", "Cu", "Ga", "Ga", "Ga", "O", "O", "O", "O", "O", "O", "O", "O", "O", "Ga", "Ga", "Ga", "Ga", "Ga", "Ga", "O", "O", "O", "O", "O", "O", "O", "O", "O", "Ga", "Ga", "Ga", "Ga", "Ga", "Ga", "O", "O", "O", "O", "O", "O", "O", "O", "O", "Ga", "Ga", "Ga", "Ga", "Ga", "Ga", "O", "O", "O", "O", "O", "O", "O", "O", "O", "Ga", "Ga", "Ga", "Ga", "Ga", "Ga", "O", "O", "O", "O", "O", "O", "O", "O", "O", "Ga", "Ga", "Ga", "Ga", "Ga", "Ga", "O", "O", "O", "O", "O", "O", "O", "O", "O", "Ga", "Ga", "Ga", "Ga", "Ga", "Ga", "O", "O", "O", "O", "O", "O", "O", "O", "O", "Ga", "Ga", "Ga", "Ga", "Ga", "Ga", "O", "O", "O", "O", "O", "O", "O", "O", "O", "Ga", "Ga", "Ga", "Ga", "Ga", "Ga", "O", "O", "O", "O", "O", "O", "O", "O", "O", "Ga", "Ga", "Ga", "Cu", "Pd", "Pd", "Pd", "Cu", "Cu", "Pd", "Cu", "Pd", "Cu", "Cu", "Cu", "Cu", "Cu", "Cu", "Cu", "Cu", "Cu", "Cu", "Cu", "Cu", "Cu", "Cu", "Cu", "Cu", "Cu", "Pd", "Pd", "Pd", "Pd", "Pd", "Cu", "Cu", "Cu", "Cu", "Cu", "Cu", "Cu", "Cu", "Cu", "Cu", "Cu", "Cu", "Cu", "Cu", "Cu", "Pd", "Pd", "Pd", "Pd", "Pd"], "cartesian_positions_angstrom": [[0.221, 9.574, -13.566], [2.696, 9.592, -13.554], [0.262, 12.371, -13.525], [-2.241, 12.364, -13.499], [0.149, 6.975, -13.477], [2.639, 6.96, -13.493], [2.758, 1.878, -13.488], [2.699, 4.467, -13.452], [0.27, 4.495, -13.443], [0.301, 1.87, -13.448], [1.495, 10.975, -11.898], [-0.948, 10.98, -11.832], [4.036, 3.215, -11.803], [-1.064, 8.37, -11.752], [1.418, 8.226, -11.679], [1.294, 5.606, -11.345], [1.44, 0.517, -11.357], [1.564, 3.057, -11.511], [-1.174, 5.791, -11.521], [3.935, 0.648, -11.506], [2.655, 9.842, -10.175], [2.54, 7.175, -9.572], [0.053, 11.503, -9.592], [-0.047, 2.879, -9.522], [4.05, 1.335, -9.07], [1.738, 2.819, -9.051], [1.55, 5.686, -9.107], [-0.853, 4.443, -9.027], [1.653, 0.1, -9.083], [-0.726, 7.155, -8.951], [1.765, 11.378, -8.921], [1.738, 8.704, -8.838], [-0.882, 10.072, -8.824], [0.012, -0.013, -8.099], [2.471, 4.315, -8.116], [0.017, 8.612, -8.009], [2.492, 1.43, -7.779], [-0.017, 5.749, -7.751], [2.503, 10.075, -7.462], [0.778, 1.325, -6.794], [3.45, 0.013, -6.78], [3.25, 2.965, -6.794], [0.755, 7.27, -6.73], [0.95, 4.326, -6.79], [3.251, 5.625, -6.766], [0.778, 9.945, -6.653], [-1.513, 8.635, -6.652], [-1.724, 11.65, -6.694], [2.481, 7.158, -5.896], [0.02, 11.542, -5.878], [-0.004, 2.878, -5.931], [2.495, 4.305, -5.327], [-0.008, 8.628, -5.241], [4.992, 0.02, -5.304], [-0.756, 4.181, -4.502], [1.739, 5.868, -4.489], [-0.984, 7.183, -4.469], [1.732, 8.493, -4.465], [-0.756, 10.212, -4.462], [1.519, 11.529, -4.482], [-0.752, 12.831, -4.486], [4.231, 1.572, -4.498], [1.513, 2.875, -4.506], [0.0, 5.755, -3.657], [2.492, 10.072, -3.657], [2.492, 1.439, -3.657], [2.492, 7.194, -3.064], [0.0, 11.511, -3.064], [0.0, 2.878, -3.064], [3.249, 8.761, -2.24], [0.757, 7.066, -2.24], [3.471, 5.755, -2.24], [3.249, 0.128, -2.24], [-1.736, 11.382, -2.24], [0.979, 10.072, -2.24], [0.757, 4.445, -2.24], [3.249, 2.75, -2.24], [0.979, 1.439, -2.24], [0.0, 8.633, -1.417], [0.0, 0.0, -1.417], [2.492, 4.316, -1.417], [0.0, 5.755, -0.823], [2.492, 10.072, -0.823], [2.492, 1.439, -0.823], [1.736, 5.627, 0.0], [-0.757, 7.322, 0.0], [1.513, 8.633, 0.0], [-0.757, 9.944, 0.0], [1.736, 11.639, 0.0], [-0.979, 12.95, 0.0], [4.228, 1.311, 0.0], [1.736, 3.006, 0.0], [4.005, 4.316, 0.0], [2.492, 7.194, 0.823], [0.0, 11.511, 0.823], [0.0, 2.878, 0.823], [0.0, 8.633, 1.417], [2.492, 12.95, 1.417], [2.492, 4.316, 1.417], [0.757, 10.2, 2.24], [3.249, 8.505, 2.24], [0.979, 7.194, 2.24], [0.757, 1.567, 2.24], [0.757, 12.821, 2.24], [-1.513, 11.511, 2.24], [3.249, 5.884, 2.24], [0.757, 4.188, 2.24], [3.471, 2.878, 2.24], [2.492, 10.072, 3.064], [2.492, 1.439, 3.064], [0.0, 5.755, 3.064], [2.492, 7.194, 3.657], [0.0, 11.511, 3.657], [0.0, 2.878, 3.657], [-0.756, 7.054, 4.462], [1.732, 8.773, 4.466], [-0.985, 10.083, 4.469], [1.739, 11.398, 4.49], [1.737, 0.136, 4.503], [4.004, 1.442, 4.506], [1.739, 2.745, 4.499], [-0.752, 4.435, 4.487], [1.518, 5.738, 4.481], [-0.008, 8.638, 5.242], [2.494, 12.962, 5.326], [2.5, 4.298, 5.304], [2.481, 10.109, 5.896], [2.488, 1.44, 5.931], [0.019, 5.725, 5.878], [3.26, 5.615, 6.695], [-1.514, 8.631, 6.652], [0.777, 7.323, 6.653], [-1.732, 11.643, 6.765], [0.95, 12.94, 6.787], [0.754, 9.997, 6.731], [3.273, 2.993, 6.793], [0.956, 4.303, 6.78], [0.757, 1.353, 6.793], [2.502, 7.191, 7.462], [-0.016, 11.519, 7.751], [0.001, 2.886, 7.78], [0.016, 8.656, 8.01], [4.964, 0.002, 8.115], [2.505, 4.328, 8.099], [-0.883, 7.193, 8.822], [1.736, 8.561, 8.844], [1.764, 5.888, 8.919], [-0.728, 10.113, 8.952], [-0.838, 4.217, 9.085], [-0.852, 12.825, 9.028], [1.549, 11.581, 9.103], [4.23, 1.497, 9.05], [1.559, 2.982, 9.073], [2.446, 1.438, 9.524], [0.054, 5.764, 9.588], [2.538, 10.093, 9.568], [2.664, 7.42, 10.177], [1.448, 3.651, 11.504], [-1.17, 11.46, 11.523], [4.062, 1.253, 11.511], [1.297, 11.657, 11.343], [3.937, 3.793, 11.357], [1.427, 9.034, 11.678], [-1.056, 8.886, 11.759], [-0.939, 6.279, 11.833], [1.551, 1.084, 11.801], [1.504, 6.278, 11.896], [2.8, 2.435, 13.45], [0.277, 12.761, 13.446], [-2.278, 12.787, 13.454], [0.275, 2.425, 13.49], [0.159, 10.28, 13.481], [2.648, 10.293, 13.498], [2.749, 4.89, 13.497], [0.269, 4.884, 13.524], [2.704, 7.66, 13.554], [0.233, 7.681, 13.566], [1.447, 11.518, 15.403], [-1.043, 8.923, 15.394], [4.018, 3.705, 15.412], [1.512, 1.13, 15.357], [1.488, 6.308, 15.361], [-1.044, 11.524, 15.388], [1.452, 8.948, 15.39], [1.532, 3.692, 15.408], [4.001, 1.132, 15.368], [-1.006, 6.292, 15.34], [0.2, 10.202, 17.261], [2.716, 7.6, 17.245], [2.762, 2.416, 17.271], [-2.271, 12.806, 17.284], [0.268, 5.04, 17.246], [0.223, 12.807, 17.278], [2.692, 10.204, 17.261], [2.762, 5.043, 17.251], [0.268, 2.418, 17.275], [0.221, 7.601, 17.239], [1.448, 11.483, 19.128], [-1.045, 8.89, 19.121], [4.019, 3.753, 19.109], [1.488, 1.149, 19.162], [1.512, 6.328, 19.167], [-1.042, 11.457, 19.133], [1.448, 8.883, 19.135], [1.533, 3.766, 19.113], [3.978, 1.165, 19.181], [-0.982, 6.325, 19.155]]}, "structure_relaxed_in_r2scan": {"lattice_angstrom": [[4.984, 0.0, 0.0], [-2.492, 12.95, 0.0], [-2.503, 3.063, 34.63]], "species": ["Cu", "Cu", "Cu", "Cu", "Cu", "Cu", "Cu", "Cu", "Cu", "Cu", "Cu", "Pd", "Cu", "Cu", "Pd", "Cu", "Cu", "Pd", "Pd", "Pd", "Cu", "Ga", "Ga", "Ga", "O", "O", "O", "O", "O", "O", "O", "O", "O", "Ga", "Ga", "Ga", "Ga", "Ga", "Ga", "O", "O", "O", "O", "O", "O", "O", "O", "O", "Ga", "Ga", "Ga", "Ga", "Ga", "Ga", "O", "O", "O", "O", "O", "O", "O", "O", "O", "Ga", "Ga", "Ga", "Ga", "Ga", "Ga", "O", "O", "O", "O", "O", "O", "O", "O", "O", "Ga", "Ga", "Ga", "Ga", "Ga", "Ga", "O", "O", "O", "O", "O", "O", "O", "O", "O", "Ga", "Ga", "Ga", "Ga", "Ga", "Ga", "O", "O", "O", "O", "O", "O", "O", "O", "O", "Ga", "Ga", "Ga", "Ga", "Ga", "Ga", "O", "O", "O", "O", "O", "O", "O", "O", "O", "Ga", "Ga", "Ga", "Ga", "Ga", "Ga", "O", "O", "O", "O", "O", "O", "O", "O", "O", "Ga", "Ga", "Ga", "Ga", "Ga", "Ga", "O", "O", "O", "O", "O", "O", "O", "O", "O", "Ga", "Ga", "Ga", "Cu", "Pd", "Pd", "Pd", "Cu", "Cu", "Pd", "Cu", "Pd", "Cu", "Cu", "Cu", "Cu", "Cu", "Cu", "Cu", "Cu", "Cu", "Cu", "Cu", "Cu", "Cu", "Cu", "Cu", "Cu", "Cu", "Pd", "Pd", "Pd", "Pd", "Pd", "Cu", "Cu", "Cu", "Cu", "Cu", "Cu", "Cu", "Cu", "Cu", "Cu", "Cu", "Cu", "Cu", "Cu", "Cu", "Pd", "Pd", "Pd", "Pd", "Pd"], "cartesian_positions_angstrom": [[0.252, 9.627, -13.602], [2.718, 9.659, -13.595], [0.287, 12.441, -13.556], [-2.223, 12.421, -13.542], [0.175, 7.034, -13.54], [2.667, 7.024, -13.537], [2.806, 1.959, -13.529], [2.74, 4.522, -13.493], [0.293, 4.539, -13.527], [0.332, 1.935, -13.48], [1.528, 11.063, -11.942], [-0.912, 11.016, -11.843], [4.124, 3.324, -11.831], [-1.049, 8.431, -11.808], [1.439, 8.271, -11.699], [1.333, 5.667, -11.575], [1.431, 0.548, -11.551], [1.637, 3.096, -11.505], [-1.148, 5.878, -11.533], [3.921, 0.772, -11.489], [2.628, 9.896, -10.201], [2.512, 7.163, -9.587], [0.031, 11.526, -9.581], [-0.039, 2.874, -9.51], [4.057, 1.334, -9.051], [1.737, 2.822, -9.031], [1.55, 5.7, -9.025], [-0.852, 4.43, -9.012], [1.656, 0.1, -9.018], [-0.75, 7.155, -8.939], [1.755, 11.377, -8.923], [1.73, 8.712, -8.853], [-0.898, 10.079, -8.825], [0.01, -0.02, -8.082], [2.474, 4.32, -8.098], [0.008, 8.612, -8.02], [2.486, 1.425, -7.769], [-0.008, 5.751, -7.756], [2.499, 10.068, -7.477], [0.778, 1.322, -6.767], [3.449, 0.007, -6.765], [3.247, 2.96, -6.784], [0.751, 7.282, -6.719], [0.95, 4.325, -6.762], [3.267, 5.617, -6.739], [0.774, 9.943, -6.659], [-1.52, 8.635, -6.651], [-1.734, 11.639, -6.682], [2.483, 7.155, -5.898], [0.014, 11.534, -5.877], [-0.006, 2.878, -5.925], [2.492, 4.305, -5.322], [-0.006, 8.623, -5.251], [4.99, 0.019, -5.3], [-0.76, 4.178, -4.491], [1.738, 5.87, -4.484], [-0.985, 7.184, -4.464], [1.731, 8.495, -4.461], [-0.755, 10.207, -4.46], [1.517, 11.527, -4.476], [-0.755, 12.828, -4.479], [4.229, 1.57, -4.491], [1.514, 2.876, -4.493], [0.0, 5.755, -3.657], [2.492, 10.072, -3.657], [2.492, 1.439, -3.657], [2.492, 7.194, -3.064], [0.0, 11.511, -3.064], [0.0, 2.878, -3.064], [3.249, 8.761, -2.24], [0.757, 7.066, -2.24], [3.471, 5.755, -2.24], [3.249, 0.128, -2.24], [-1.736, 11.382, -2.24], [0.979, 10.072, -2.24], [0.757, 4.445, -2.24], [3.249, 2.75, -2.24], [0.979, 1.439, -2.24], [0.0, 8.633, -1.417], [0.0, 0.0, -1.417], [2.492, 4.316, -1.417], [0.0, 5.755, -0.823], [2.492, 10.072, -0.823], [2.492, 1.439, -0.823], [1.736, 5.627, 0.0], [-0.757, 7.322, 0.0], [1.513, 8.633, 0.0], [-0.757, 9.944, 0.0], [1.736, 11.639, 0.0], [-0.979, 12.95, 0.0], [4.228, 1.311, 0.0], [1.736, 3.006, 0.0], [4.005, 4.316, 0.0], [2.492, 7.194, 0.823], [0.0, 11.511, 0.823], [0.0, 2.878, 0.823], [0.0, 8.633, 1.417], [2.492, 12.95, 1.417], [2.492, 4.316, 1.417], [0.757, 10.2, 2.24], [3.249, 8.505, 2.24], [0.979, 7.194, 2.24], [0.757, 1.567, 2.24], [0.757, 12.821, 2.24], [-1.513, 11.511, 2.24], [3.249, 5.884, 2.24], [0.757, 4.188, 2.24], [3.471, 2.878, 2.24], [2.492, 10.072, 3.064], [2.492, 1.439, 3.064], [0.0, 5.755, 3.064], [2.492, 7.194, 3.657], [0.0, 11.511, 3.657], [0.0, 2.878, 3.657], [-0.755, 7.059, 4.46], [1.731, 8.771, 4.46], [-0.986, 10.084, 4.465], [1.738, 11.397, 4.484], [1.732, 0.139, 4.492], [4.006, 1.442, 4.495], [1.737, 2.747, 4.492], [-0.755, 4.438, 4.48], [1.516, 5.74, 4.478], [-0.006, 8.644, 5.25], [2.492, 12.962, 5.321], [2.498, 4.299, 5.301], [2.482, 10.111, 5.898], [2.485, 1.439, 5.926], [0.013, 5.732, 5.878], [3.249, 5.629, 6.682], [-1.519, 8.632, 6.649], [0.772, 7.324, 6.658], [-1.72, 11.65, 6.741], [0.951, 12.944, 6.764], [0.749, 9.988, 6.718], [3.268, 2.996, 6.77], [0.956, 4.311, 6.767], [0.752, 1.36, 6.783], [2.498, 7.201, 7.477], [-0.009, 11.518, 7.755], [-0.007, 2.895, 7.771], [0.008, 8.657, 8.017], [4.966, -0.001, 8.099], [2.501, 4.341, 8.084], [-0.898, 7.193, 8.825], [1.731, 8.562, 8.848], [1.754, 5.894, 8.922], [-0.751, 10.115, 8.936], [-0.838, 4.221, 9.027], [-0.853, 12.836, 9.014], [1.548, 11.572, 9.031], [4.227, 1.497, 9.032], [1.563, 2.986, 9.053], [2.45, 1.445, 9.51], [0.032, 5.749, 9.586], [2.513, 10.108, 9.588], [2.626, 7.386, 10.199], [1.423, 3.564, 11.482], [-1.145, 11.413, 11.523], [4.126, 1.238, 11.5], [1.334, 11.616, 11.562], [3.917, 3.79, 11.522], [1.424, 9.007, 11.691], [-1.063, 8.859, 11.802], [-0.916, 6.27, 11.841], [1.628, 1.014, 11.828], [1.524, 6.216, 11.935], [2.822, 2.403, 13.47], [0.292, 12.745, 13.518], [-2.249, 12.763, 13.483], [0.312, 2.374, 13.521], [0.166, 10.254, 13.528], [2.657, 10.263, 13.524], [2.755, 4.862, 13.532], [0.28, 4.837, 13.546], [2.708, 7.63, 13.585], [0.241, 7.66, 13.597], [1.456, 11.492, 15.447], [-1.031, 8.898, 15.431], [4.026, 3.678, 15.451], [1.527, 1.098, 15.396], [1.496, 6.276, 15.388], [-1.039, 11.494, 15.434], [1.461, 8.922, 15.435], [1.54, 3.657, 15.448], [4.019, 1.111, 15.416], [-0.996, 6.262, 15.378], [0.208, 10.177, 17.314], [2.726, 7.571, 17.29], [2.776, 2.39, 17.322], [-2.256, 12.787, 17.337], [0.279, 5.011, 17.292], [0.237, 12.781, 17.326], [2.7, 10.177, 17.302], [2.772, 5.013, 17.297], [0.282, 2.392, 17.327], [0.232, 7.568, 17.28], [1.461, 11.455, 19.186], [-1.038, 8.859, 19.169], [4.023, 3.724, 19.169], [1.498, 1.127, 19.232], [1.518, 6.305, 19.22], [-1.032, 11.432, 19.183], [1.452, 8.858, 19.183], [1.537, 3.745, 19.173], [3.99, 1.138, 19.238], [-0.973, 6.291, 19.203]]}}, {"contact_face": "(111)", "contact_strains_percent": [-4.0, -4.0], "area_angstrom2": 43.0, "formula": "Cu41Ga44O66Pd12", "electron_barrier_eV": 1.5, "hole_barrier_eV": 3.13, "interface_energy_J_per_m2": 1.7, "rough_electron_barriers_at_the_semiconductors_upper_and_lower_faces_from_the_field_in_its_middle_eV": [1.26, 1.73], "k_mesh": [6, 4, 1], "largest_force_eV_per_angstrom": 0.082, "relaxation_settled": true, "thickest_mixed_layer_angstrom": 0.0, "contact_atoms": 53, "contact_atoms_over_3.6_angstrom_from_the_semiconductors": 38, "structure_from_the_learned_potential": {"lattice_angstrom": [[4.984, 0.0, 0.0], [0.0, 8.633, 0.0], [1.953, -1.509, 40.084]], "species": ["Cu", "Cu", "Cu", "Cu", "Cu", "Pd", "Cu", "Pd", "Cu", "Cu", "Cu", "Pd", "Pd", "Cu", "Cu", "Cu", "Cu", "Ga", "Ga", "O", "O", "O", "O", "O", "O", "Ga", "Ga", "Ga", "Ga", "O", "O", "O", "O", "O", "O", "Ga", "Ga", "Ga", "Ga", "O", "O", "O", "O", "O", "O", "Ga", "Ga", "Ga", "Ga", "O", "O", "O", "O", "O", "O", "Ga", "Ga", "Ga", "Ga", "O", "O", "O", "O", "O", "O", "Ga", "Ga", "Ga", "Ga", "O", "O", "O", "O", "O", "O", "Ga", "Ga", "Ga", "Ga", "O", "O", "O", "O", "O", "O", "Ga", "Ga", "Ga", "Ga", "O", "O", "O", "O", "O", "O", "Ga", "Ga", "Ga", "Ga", "O", "O", "O", "O", "O", "O", "Ga", "Ga", "Ga", "Ga", "O", "O", "O", "O", "O", "O", "Ga", "Ga", "Ga", "Ga", "O", "O", "O", "O", "O", "O", "Ga", "Ga", "Cu", "Cu", "Cu", "Cu", "Pd", "Pd", "Cu", "Cu", "Cu", "Cu", "Cu", "Cu", "Cu", "Cu", "Cu", "Cu", "Cu", "Cu", "Pd", "Pd", "Cu", "Cu", "Cu", "Cu", "Cu", "Cu", "Pd", "Pd", "Cu", "Cu", "Cu", "Cu", "Cu", "Cu", "Pd", "Pd"], "cartesian_positions_angstrom": [[1.376, 4.915, -16.571], [3.771, 4.915, -16.569], [3.8, 0.457, -16.429], [0.079, 6.949, -16.403], [2.569, 2.701, -16.483], [0.08, 2.718, -16.479], [1.364, 0.478, -16.388], [2.571, 6.978, -15.54], [0.084, 4.533, -14.511], [3.767, 1.944, -14.394], [1.315, 2.005, -14.324], [0.076, 8.362, -14.289], [2.566, 4.251, -14.319], [2.569, 8.592, -13.446], [3.772, 6.331, -13.303], [1.299, 6.357, -13.272], [4.905, 3.044, -12.619], [0.012, 0.026, -11.868], [2.471, 4.301, -11.867], [3.201, 8.618, -11.328], [0.927, 7.106, -11.3], [3.354, 5.858, -11.277], [0.779, 1.575, -11.207], [0.76, 4.223, -11.157], [3.427, 2.877, -11.162], [2.476, 1.45, -10.327], [0.006, 5.748, -10.285], [2.496, 7.202, -9.993], [4.98, 2.87, -9.795], [1.732, 0.096, -9.03], [4.202, 7.087, -9.027], [1.544, 5.781, -9.001], [4.008, 1.433, -8.967], [4.232, 4.44, -8.939], [1.725, 2.75, -8.944], [0.009, 8.616, -8.156], [2.483, 4.334, -8.129], [2.5, 1.44, -7.528], [4.979, 5.754, -7.519], [0.753, 7.322, -6.745], [3.471, 8.627, -6.736], [0.984, 4.321, -6.726], [0.76, 1.302, -6.735], [3.246, 5.633, -6.726], [3.253, 3.01, -6.722], [0.004, 2.874, -5.899], [2.489, 7.198, -5.901], [4.98, 0.0, -5.304], [2.496, 4.316, -5.292], [1.736, 8.505, -4.494], [4.227, 1.568, -4.489], [1.512, 2.873, -4.491], [4.232, 4.189, -4.486], [1.734, 5.888, -4.491], [4.006, 7.192, -4.49], [2.492, 1.439, -3.657], [0.0, 5.755, -3.657], [0.0, 2.878, -3.064], [2.492, 7.194, -3.064], [0.757, 4.445, -2.24], [3.249, 2.75, -2.24], [0.979, 1.439, -2.24], [3.249, 0.128, -2.24], [0.757, 7.066, -2.24], [3.471, 5.755, -2.24], [2.492, 4.316, -1.417], [0.0, 0.0, -1.417], [2.492, 1.439, -0.823], [0.0, 5.755, -0.823], [4.228, 1.311, 0.0], [1.736, 3.006, 0.0], [4.005, 4.316, 0.0], [1.736, 5.627, 0.0], [4.228, 7.322, 0.0], [1.513, 8.633, 0.0], [0.0, 2.878, 0.823], [2.492, 7.194, 0.823], [2.492, 4.316, 1.417], [4.984, 8.633, 1.417], [3.249, 5.884, 2.24], [0.757, 4.188, 2.24], [3.471, 2.878, 2.24], [0.757, 1.567, 2.24], [3.249, 8.505, 2.24], [0.979, 7.194, 2.24], [0.0, 5.755, 3.064], [2.492, 1.439, 3.064], [0.0, 2.878, 3.657], [2.492, 7.194, 3.657], [1.733, 2.747, 4.497], [4.233, 4.444, 4.5], [1.513, 5.759, 4.498], [4.225, 7.064, 4.497], [1.741, 0.128, 4.501], [4.005, 1.442, 4.498], [2.492, 4.316, 5.298], [4.984, 8.633, 5.298], [0.001, 5.756, 5.902], [2.493, 1.44, 5.902], [3.246, 3.009, 6.737], [0.754, 7.326, 6.738], [0.759, 1.313, 6.741], [3.251, 5.63, 6.742], [0.986, 4.319, 6.742], [3.478, 8.635, 6.743], [4.982, 2.882, 7.517], [2.49, 7.198, 7.518], [0.006, 0.003, 8.146], [2.499, 4.32, 8.145], [4.238, 4.212, 8.979], [1.746, 8.528, 8.982], [4.216, 1.56, 8.995], [1.725, 5.877, 8.996], [1.551, 2.866, 9.009], [4.045, 7.183, 9.013], [2.498, 1.435, 9.92], [0.007, 5.75, 9.921], [0.016, 2.879, 10.28], [2.508, 7.194, 10.283], [0.709, 4.395, 11.24], [3.203, 0.079, 11.242], [3.34, 2.787, 11.261], [0.851, 7.099, 11.269], [0.92, 1.478, 11.279], [3.412, 5.794, 11.282], [4.937, -0.008, 11.9], [2.439, 4.308, 11.903], [2.229, 0.967, 12.988], [4.703, 5.341, 12.991], [4.298, 2.575, 13.076], [1.813, 6.888, 13.099], [4.521, 8.355, 14.31], [2.028, 4.053, 14.315], [0.787, 1.856, 14.921], [3.276, 6.18, 14.963], [4.51, 4.002, 15.033], [2.019, 8.307, 15.073], [3.247, 1.855, 15.072], [0.758, 6.178, 15.104], [3.292, 7.602, 17.114], [0.807, 3.294, 17.031], [4.527, 1.096, 17.06], [2.032, 5.434, 17.112], [0.775, 7.602, 17.173], [3.257, 3.298, 17.09], [2.021, 1.126, 17.178], [4.512, 5.443, 17.183], [0.789, 0.393, 19.322], [3.285, 4.72, 19.301], [2.042, 2.574, 19.279], [4.534, 6.865, 19.367], [3.292, 0.394, 19.303], [0.796, 4.722, 19.284], [4.539, 2.56, 19.229], [2.047, 6.867, 19.367], [3.284, 1.862, 21.419], [0.775, 6.156, 21.594], [4.53, 4.041, 21.413], [2.039, 8.319, 21.513], [0.788, 1.864, 21.426], [3.304, 6.158, 21.625], [2.038, 4.032, 21.42], [4.528, 8.327, 21.494]]}, "structure_relaxed_in_r2scan": {"lattice_angstrom": [[4.984, 0.0, 0.0], [0.0, 8.633, 0.0], [1.955, -1.529, 40.134]], "species": ["Cu", "Cu", "Cu", "Cu", "Cu", "Pd", "Cu", "Pd", "Cu", "Cu", "Cu", "Pd", "Pd", "Cu", "Cu", "Cu", "Cu", "Ga", "Ga", "O", "O", "O", "O", "O", "O", "Ga", "Ga", "Ga", "Ga", "O", "O", "O", "O", "O", "O", "Ga", "Ga", "Ga", "Ga", "O", "O", "O", "O", "O", "O", "Ga", "Ga", "Ga", "Ga", "O", "O", "O", "O", "O", "O", "Ga", "Ga", "Ga", "Ga", "O", "O", "O", "O", "O", "O", "Ga", "Ga", "Ga", "Ga", "O", "O", "O", "O", "O", "O", "Ga", "Ga", "Ga", "Ga", "O", "O", "O", "O", "O", "O", "Ga", "Ga", "Ga", "Ga", "O", "O", "O", "O", "O", "O", "Ga", "Ga", "Ga", "Ga", "O", "O", "O", "O", "O", "O", "Ga", "Ga", "Ga", "Ga", "O", "O", "O", "O", "O", "O", "Ga", "Ga", "Ga", "Ga", "O", "O", "O", "O", "O", "O", "Ga", "Ga", "Cu", "Cu", "Cu", "Cu", "Pd", "Pd", "Cu", "Cu", "Cu", "Cu", "Cu", "Cu", "Cu", "Cu", "Cu", "Cu", "Cu", "Cu", "Pd", "Pd", "Cu", "Cu", "Cu", "Cu", "Cu", "Cu", "Pd", "Pd", "Cu", "Cu", "Cu", "Cu", "Cu", "Cu", "Pd", "Pd"], "cartesian_positions_angstrom": [[1.363, 4.927, -16.583], [3.759, 4.928, -16.578], [3.787, 0.471, -16.456], [0.069, 6.962, -16.431], [2.556, 2.713, -16.504], [0.065, 2.73, -16.516], [1.348, 0.49, -16.422], [2.561, 6.998, -15.556], [0.064, 4.5, -14.521], [3.758, 1.957, -14.414], [1.309, 1.994, -14.359], [0.061, 8.366, -14.298], [2.547, 4.25, -14.314], [2.559, 8.597, -13.467], [3.76, 6.325, -13.317], [1.282, 6.352, -13.302], [4.93, 3.024, -12.623], [0.012, 0.006, -11.877], [2.475, 4.312, -11.866], [3.213, 8.611, -11.284], [0.932, 7.104, -11.261], [3.36, 5.862, -11.239], [0.772, 1.562, -11.185], [0.764, 4.209, -11.12], [3.435, 2.886, -11.139], [2.479, 1.452, -10.327], [0.014, 5.744, -10.275], [2.502, 7.203, -9.992], [4.981, 2.867, -9.8], [1.734, 0.097, -9.007], [4.203, 7.085, -8.995], [1.549, 5.781, -8.972], [4.013, 1.436, -8.943], [4.235, 4.433, -8.917], [1.725, 2.749, -8.925], [0.011, 8.617, -8.154], [2.486, 4.331, -8.127], [2.5, 1.436, -7.532], [4.981, 5.755, -7.521], [0.752, 7.321, -6.726], [3.47, 8.629, -6.718], [0.984, 4.323, -6.709], [0.761, 1.302, -6.721], [3.25, 5.633, -6.709], [3.252, 3.003, -6.704], [0.005, 2.873, -5.9], [2.49, 7.198, -5.9], [4.981, 0.001, -5.307], [2.498, 4.315, -5.297], [1.733, 8.505, -4.479], [4.228, 1.566, -4.477], [1.514, 2.878, -4.477], [4.232, 4.189, -4.475], [1.735, 5.883, -4.478], [4.008, 7.195, -4.477], [2.492, 1.439, -3.657], [0.0, 5.755, -3.657], [0.0, 2.878, -3.064], [2.492, 7.194, -3.064], [0.757, 4.445, -2.24], [3.249, 2.75, -2.24], [0.979, 1.439, -2.24], [3.249, 0.128, -2.24], [0.757, 7.066, -2.24], [3.471, 5.755, -2.24], [2.492, 4.316, -1.417], [0.0, 0.0, -1.417], [2.492, 1.439, -0.823], [0.0, 5.755, -0.823], [4.228, 1.311, 0.0], [1.736, 3.006, 0.0], [4.005, 4.316, 0.0], [1.736, 5.627, 0.0], [4.228, 7.322, 0.0], [1.513, 8.633, 0.0], [0.0, 2.878, 0.823], [2.492, 7.194, 0.823], [2.492, 4.316, 1.417], [4.984, 8.633, 1.417], [3.249, 5.884, 2.24], [0.757, 4.188, 2.24], [3.471, 2.878, 2.24], [0.757, 1.567, 2.24], [3.249, 8.505, 2.24], [0.979, 7.194, 2.24], [0.0, 5.755, 3.064], [2.492, 1.439, 3.064], [0.0, 2.878, 3.657], [2.492, 7.194, 3.657], [1.735, 2.75, 4.482], [4.229, 4.444, 4.484], [1.515, 5.757, 4.483], [4.227, 7.067, 4.482], [1.737, 0.127, 4.484], [4.008, 1.44, 4.484], [2.492, 4.317, 5.3], [4.985, 8.633, 5.3], [0.002, 5.757, 5.899], [2.494, 1.44, 5.899], [3.251, 3.01, 6.716], [0.758, 7.326, 6.717], [0.759, 1.315, 6.721], [3.251, 5.633, 6.721], [0.985, 4.318, 6.721], [3.477, 8.634, 6.722], [4.984, 2.883, 7.516], [2.492, 7.199, 7.517], [0.009, 0.005, 8.143], [2.502, 4.321, 8.142], [4.243, 4.215, 8.948], [1.751, 8.53, 8.95], [4.214, 1.562, 8.964], [1.723, 5.879, 8.964], [1.554, 2.865, 8.974], [4.047, 7.182, 8.978], [2.501, 1.438, 9.922], [0.011, 5.753, 9.922], [0.022, 2.88, 10.268], [2.514, 7.196, 10.271], [0.719, 4.395, 11.202], [3.214, 0.079, 11.206], [3.341, 2.792, 11.227], [0.854, 7.104, 11.237], [0.934, 1.477, 11.226], [3.428, 5.796, 11.23], [4.944, 0.006, 11.91], [2.444, 4.324, 11.909], [2.24, 0.905, 13.006], [4.696, 5.3, 13.009], [4.231, 2.579, 13.08], [1.757, 6.881, 13.108], [4.521, 8.354, 14.308], [2.025, 4.057, 14.312], [0.776, 1.855, 14.908], [3.266, 6.178, 14.961], [4.5, 3.992, 15.045], [2.008, 8.297, 15.09], [3.235, 1.847, 15.086], [0.747, 6.169, 15.121], [3.284, 7.597, 17.116], [0.8, 3.292, 17.028], [4.519, 1.086, 17.06], [2.024, 5.428, 17.122], [0.765, 7.597, 17.185], [3.246, 3.297, 17.099], [2.011, 1.127, 17.19], [4.502, 5.439, 17.199], [0.785, 0.387, 19.334], [3.28, 4.713, 19.319], [2.037, 2.57, 19.296], [4.529, 6.859, 19.385], [3.288, 0.388, 19.308], [0.79, 4.715, 19.298], [4.534, 2.553, 19.227], [2.042, 6.859, 19.377], [3.282, 1.861, 21.434], [0.77, 6.154, 21.618], [4.522, 4.036, 21.441], [2.032, 8.316, 21.527], [0.776, 1.863, 21.439], [3.296, 6.155, 21.647], [2.029, 4.027, 21.445], [4.521, 8.323, 21.508]]}}, {"contact_face": "(111)", "contact_strains_percent": [-4.0, -4.0], "area_angstrom2": 43.0, "formula": "Cu34Ga44O66Pd14", "electron_barrier_eV": 1.72, "hole_barrier_eV": 2.9, "interface_energy_J_per_m2": 1.75, "k_mesh": [6, 4, 1], "largest_force_eV_per_angstrom": 0.064, "relaxation_settled": true, "thickest_mixed_layer_angstrom": 0.0, "contact_atoms": 48, "contact_atoms_over_3.6_angstrom_from_the_semiconductors": 36, "structure_from_the_learned_potential": {"lattice_angstrom": [[4.984, 0.0, 0.0], [0.0, 8.633, 0.0], [2.469, -1.99, 39.017]], "species": ["Cu", "Cu", "Cu", "Cu", "Cu", "Cu", "Pd", "Pd", "Cu", "Cu", "Pd", "Pd", "Ga", "Ga", "O", "O", "O", "O", "O", "O", "Ga", "Ga", "Ga", "Ga", "O", "O", "O", "O", "O", "O", "Ga", "Ga", "Ga", "Ga", "O", "O", "O", "O", "O", "O", "Ga", "Ga", "Ga", "Ga", "O", "O", "O", "O", "O", "O", "Ga", "Ga", "Ga", "Ga", "O", "O", "O", "O", "O", "O", "Ga", "Ga", "Ga", "Ga", "O", "O", "O", "O", "O", "O", "Ga", "Ga", "Ga", "Ga", "O", "O", "O", "O", "O", "O", "Ga", "Ga", "Ga", "Ga", "O", "O", "O", "O", "O", "O", "Ga", "Ga", "Ga", "Ga", "O", "O", "O", "O", "O", "O", "Ga", "Ga", "Ga", "Ga", "O", "O", "O", "O", "O", "O", "Ga", "Ga", "Ga", "Ga", "O", "O", "O", "O", "O", "O", "Ga", "Ga", "Pd", "Pd", "Cu", "Cu", "Pd", "Pd", "Cu", "Cu", "Cu", "Cu", "Cu", "Cu", "Cu", "Cu", "Cu", "Cu", "Cu", "Cu", "Pd", "Pd", "Cu", "Cu", "Cu", "Cu", "Cu", "Cu", "Pd", "Pd", "Cu", "Cu", "Cu", "Cu", "Cu", "Cu", "Pd", "Pd"], "cartesian_positions_angstrom": [[1.809, 6.734, -15.278], [4.301, 2.417, -15.278], [3.02, 0.269, -15.172], [0.528, 4.586, -15.173], [1.795, 2.389, -15.259], [4.287, 6.705, -15.26], [0.497, 0.244, -14.351], [2.99, 4.56, -14.351], [3.134, 1.874, -13.215], [0.64, 6.192, -13.216], [3.084, 7.353, -13.183], [0.592, 3.038, -13.183], [0.031, 0.022, -11.879], [2.523, 4.339, -11.879], [0.905, 7.104, -11.304], [3.398, 2.786, -11.304], [0.827, 1.55, -11.227], [3.32, 5.867, -11.227], [0.775, 4.257, -11.193], [3.267, 8.573, -11.194], [2.486, 1.43, -10.278], [4.978, 5.746, -10.278], [2.497, 7.18, -9.934], [0.005, 2.864, -9.935], [4.218, 4.398, -8.996], [1.725, 0.081, -8.997], [4.022, 1.456, -8.979], [1.529, 5.772, -8.978], [4.208, 7.062, -8.971], [1.716, 2.746, -8.971], [2.489, 4.313, -8.148], [4.98, -0.004, -8.148], [4.983, 5.759, -7.519], [2.491, 1.442, -7.52], [3.246, 5.621, -6.73], [3.47, -0.0, -6.734], [0.979, 4.316, -6.735], [0.755, 1.304, -6.73], [0.754, 7.326, -6.724], [3.246, 3.009, -6.725], [-0.0, 2.877, -5.903], [2.492, 7.193, -5.903], [4.984, -0.001, -5.3], [2.493, 4.316, -5.3], [1.738, 8.504, -4.488], [4.226, 1.569, -4.489], [1.512, 2.875, -4.49], [4.23, 4.188, -4.488], [1.734, 5.885, -4.489], [4.005, 7.192, -4.49], [2.492, 1.439, -3.657], [0.0, 5.755, -3.657], [0.0, 2.878, -3.064], [2.492, 7.194, -3.064], [0.757, 4.445, -2.24], [3.249, 2.75, -2.24], [0.979, 1.439, -2.24], [3.249, 0.128, -2.24], [0.757, 7.066, -2.24], [3.471, 5.755, -2.24], [2.492, 4.316, -1.417], [0.0, 0.0, -1.417], [2.492, 1.439, -0.823], [0.0, 5.755, -0.823], [4.228, 1.311, 0.0], [1.736, 3.006, 0.0], [4.005, 4.316, 0.0], [1.736, 5.627, 0.0], [4.228, 7.322, 0.0], [1.513, 8.633, 0.0], [0.0, 2.878, 0.823], [2.492, 7.194, 0.823], [2.492, 4.316, 1.417], [4.984, 8.633, 1.417], [3.249, 5.884, 2.24], [0.757, 4.188, 2.24], [3.471, 2.878, 2.24], [0.757, 1.567, 2.24], [3.249, 8.505, 2.24], [0.979, 7.194, 2.24], [0.0, 5.755, 3.064], [2.492, 1.439, 3.064], [0.0, 2.878, 3.657], [2.492, 7.194, 3.657], [1.734, 2.748, 4.491], [4.23, 4.445, 4.489], [1.512, 5.758, 4.49], [4.227, 7.066, 4.49], [1.738, 0.129, 4.489], [4.003, 1.442, 4.49], [2.492, 4.318, 5.3], [4.984, 8.635, 5.301], [-0.001, 5.757, 5.903], [2.491, 1.44, 5.904], [0.753, 1.308, 6.726], [3.245, 5.624, 6.725], [3.247, 3.013, 6.731], [0.754, 7.33, 6.731], [3.47, 8.633, 6.736], [0.976, 4.317, 6.735], [4.982, 2.875, 7.522], [2.49, 7.191, 7.522], [4.979, 8.636, 8.15], [2.487, 4.321, 8.149], [4.206, 1.571, 8.972], [1.714, 5.888, 8.974], [4.019, 7.177, 8.979], [1.527, 2.861, 8.98], [4.214, 4.236, 9.001], [1.723, 8.552, 9.001], [2.495, 1.454, 9.935], [0.003, 5.771, 9.936], [2.482, 7.201, 10.281], [4.974, 2.884, 10.28], [0.774, 4.376, 11.189], [3.266, 0.06, 11.189], [0.825, 7.08, 11.23], [3.316, 2.763, 11.229], [0.902, 1.529, 11.309], [3.394, 5.845, 11.309], [0.03, 8.608, 11.873], [2.522, 4.291, 11.873], [0.563, 5.527, 13.192], [3.055, 1.209, 13.192], [3.112, 6.744, 13.223], [0.62, 2.428, 13.222], [0.481, 8.35, 14.345], [2.973, 4.034, 14.345], [1.774, 6.2, 15.261], [4.266, 1.883, 15.261], [3.001, 8.32, 15.193], [0.508, 4.004, 15.193], [1.787, 1.858, 15.282], [4.279, 6.175, 15.282], [4.275, 0.418, 17.294], [1.783, 4.735, 17.294], [0.529, 6.921, 17.327], [3.021, 2.604, 17.327], [1.76, 0.415, 17.306], [4.252, 4.731, 17.306], [3.02, 6.904, 17.377], [0.528, 2.587, 17.376], [1.776, 7.619, 19.516], [4.268, 3.303, 19.515], [3.022, 5.461, 19.515], [0.53, 1.144, 19.515], [4.269, 7.62, 19.509], [1.776, 3.304, 19.509], [0.53, 5.462, 19.51], [3.023, 1.145, 19.51], [4.251, 6.191, 21.719], [1.759, 1.874, 21.719], [0.528, 4.002, 21.691], [3.02, 8.319, 21.691], [1.784, 6.188, 21.732], [4.276, 1.871, 21.732], [3.019, 4.015, 21.651], [0.526, 8.332, 21.651]]}, "structure_relaxed_in_r2scan": {"lattice_angstrom": [[4.984, 0.0, 0.0], [0.0, 8.633, 0.0], [2.471, -1.972, 39.058]], "species": ["Cu", "Cu", "Cu", "Cu", "Cu", "Cu", "Pd", "Pd", "Cu", "Cu", "Pd", "Pd", "Ga", "Ga", "O", "O", "O", "O", "O", "O", "Ga", "Ga", "Ga", "Ga", "O", "O", "O", "O", "O", "O", "Ga", "Ga", "Ga", "Ga", "O", "O", "O", "O", "O", "O", "Ga", "Ga", "Ga", "Ga", "O", "O", "O", "O", "O", "O", "Ga", "Ga", "Ga", "Ga", "O", "O", "O", "O", "O", "O", "Ga", "Ga", "Ga", "Ga", "O", "O", "O", "O", "O", "O", "Ga", "Ga", "Ga", "Ga", "O", "O", "O", "O", "O", "O", "Ga", "Ga", "Ga", "Ga", "O", "O", "O", "O", "O", "O", "Ga", "Ga", "Ga", "Ga", "O", "O", "O", "O", "O", "O", "Ga", "Ga", "Ga", "Ga", "O", "O", "O", "O", "O", "O", "Ga", "Ga", "Ga", "Ga", "O", "O", "O", "O", "O", "O", "Ga", "Ga", "Pd", "Pd", "Cu", "Cu", "Pd", "Pd", "Cu", "Cu", "Cu", "Cu", "Cu", "Cu", "Cu", "Cu", "Cu", "Cu", "Cu", "Cu", "Pd", "Pd", "Cu", "Cu", "Cu", "Cu", "Cu", "Cu", "Pd", "Pd", "Cu", "Cu", "Cu", "Cu", "Cu", "Cu", "Pd", "Pd"], "cartesian_positions_angstrom": [[1.812, 6.741, -15.291], [4.304, 2.424, -15.291], [3.018, 0.274, -15.181], [0.526, 4.59, -15.181], [1.795, 2.397, -15.269], [4.287, 6.713, -15.269], [0.492, 0.249, -14.338], [2.985, 4.565, -14.338], [3.149, 1.89, -13.218], [0.656, 6.207, -13.218], [3.096, 7.362, -13.18], [0.604, 3.046, -13.18], [0.024, 0.024, -11.883], [2.516, 4.34, -11.883], [0.903, 7.099, -11.289], [3.395, 2.783, -11.289], [0.82, 1.54, -11.188], [3.312, 5.856, -11.188], [0.773, 4.256, -11.159], [3.265, 8.572, -11.16], [2.483, 1.429, -10.268], [4.975, 5.746, -10.268], [2.492, 7.179, -9.933], [0.0, 2.862, -9.932], [4.219, 4.395, -8.974], [1.728, 0.079, -8.973], [4.019, 1.457, -8.955], [1.528, 5.774, -8.956], [4.206, 7.062, -8.952], [1.714, 2.745, -8.952], [2.487, 4.312, -8.144], [4.98, -0.004, -8.145], [4.983, 5.758, -7.518], [2.49, 1.442, -7.518], [3.249, 5.621, -6.718], [3.469, 0.001, -6.721], [0.976, 4.318, -6.721], [0.756, 1.305, -6.718], [0.752, 7.322, -6.711], [3.245, 3.006, -6.711], [-0.001, 2.876, -5.902], [2.491, 7.193, -5.902], [4.986, -0.002, -5.301], [2.493, 4.315, -5.301], [1.737, 8.505, -4.48], [4.227, 1.566, -4.481], [1.512, 2.876, -4.481], [4.229, 4.189, -4.48], [1.735, 5.882, -4.481], [4.004, 7.193, -4.482], [2.492, 1.439, -3.657], [0.0, 5.755, -3.657], [0.0, 2.878, -3.064], [2.492, 7.194, -3.064], [0.757, 4.445, -2.24], [3.249, 2.75, -2.24], [0.979, 1.439, -2.24], [3.249, 0.128, -2.24], [0.757, 7.066, -2.24], [3.471, 5.755, -2.24], [2.492, 4.316, -1.417], [0.0, 0.0, -1.417], [2.492, 1.439, -0.823], [0.0, 5.755, -0.823], [4.228, 1.311, 0.0], [1.736, 3.006, 0.0], [4.005, 4.316, 0.0], [1.736, 5.627, 0.0], [4.228, 7.322, 0.0], [1.513, 8.633, 0.0], [0.0, 2.878, 0.823], [2.492, 7.194, 0.823], [2.492, 4.316, 1.417], [4.984, 8.633, 1.417], [3.249, 5.884, 2.24], [0.757, 4.188, 2.24], [3.471, 2.878, 2.24], [0.757, 1.567, 2.24], [3.249, 8.505, 2.24], [0.979, 7.194, 2.24], [0.0, 5.755, 3.064], [2.492, 1.439, 3.064], [0.0, 2.878, 3.657], [2.492, 7.194, 3.657], [1.734, 2.751, 4.481], [4.229, 4.444, 4.479], [1.512, 5.757, 4.482], [4.226, 7.066, 4.482], [1.736, 0.128, 4.479], [4.005, 1.44, 4.481], [2.492, 4.318, 5.3], [4.985, 8.633, 5.3], [-0.002, 5.755, 5.902], [2.49, 1.439, 5.901], [0.751, 1.309, 6.709], [3.243, 5.626, 6.71], [3.247, 3.01, 6.718], [0.755, 7.326, 6.719], [3.468, 8.631, 6.72], [0.976, 4.315, 6.722], [4.982, 2.873, 7.517], [2.49, 7.19, 7.517], [4.978, 8.635, 8.143], [2.486, 4.318, 8.144], [4.205, 1.57, 8.951], [1.712, 5.886, 8.95], [4.018, 7.172, 8.954], [1.525, 2.856, 8.954], [4.218, 4.236, 8.972], [1.725, 8.553, 8.973], [2.491, 1.453, 9.931], [-0.001, 5.769, 9.931], [2.479, 7.2, 10.267], [4.971, 2.884, 10.267], [0.773, 4.374, 11.155], [3.266, 0.058, 11.154], [0.818, 7.087, 11.189], [3.311, 2.771, 11.189], [0.899, 1.531, 11.292], [3.392, 5.848, 11.292], [0.024, 8.603, 11.881], [2.516, 4.286, 11.881], [0.577, 5.526, 13.183], [3.069, 1.209, 13.183], [3.13, 6.727, 13.221], [0.639, 2.411, 13.221], [0.477, 8.347, 14.336], [2.969, 4.03, 14.336], [1.776, 6.194, 15.266], [4.268, 1.878, 15.265], [3.0, 8.317, 15.193], [0.508, 4.001, 15.193], [1.792, 1.852, 15.289], [4.285, 6.169, 15.29], [4.277, 0.411, 17.3], [1.785, 4.728, 17.3], [0.53, 6.917, 17.333], [3.022, 2.601, 17.333], [1.761, 0.407, 17.312], [4.253, 4.724, 17.312], [3.02, 6.897, 17.389], [0.528, 2.581, 17.389], [1.778, 7.625, 19.532], [4.27, 3.308, 19.532], [3.024, 5.467, 19.53], [0.531, 1.15, 19.53], [4.271, 7.626, 19.525], [1.779, 3.31, 19.524], [0.532, 5.468, 19.527], [3.024, 1.151, 19.527], [4.253, 6.211, 21.745], [1.76, 1.894, 21.745], [0.529, 4.018, 21.721], [3.021, 8.334, 21.722], [1.784, 6.207, 21.757], [4.277, 1.89, 21.757], [3.019, 4.036, 21.67], [0.527, 8.353, 21.67]]}}], "notes_on_the_results": {"notes": ["the search could add or remove atoms at the chemical potentials given, as if from a reservoir, and the interface energy includes what that gained; had the two crystals been their only source, with pure elements left over, the same cells would give 1.84 J/m², or less if those elements reacted in turn"]}, "run_times": ["structure search with the learned potential PET-MAD, 3 runs (158 to 207 atoms): 637 to 1,403 s each on 16 vCPUs (AMD EPYC).", "r²SCAN relaxation in our DFT code, 3 runs (158 to 207 atoms): 361 to 782 s each on 16 vCPUs (AMD EPYC, Intel Xeon).", "r²SCAN single point in our DFT code (207 atoms): 2,648 s on 16 vCPUs (Intel Xeon).", "r²SCAN single point in our DFT code, 2 runs (158 to 163 atoms): 381 to 474 s each on 16 vCPUs (AMD EPYC, Intel Xeon)."]}